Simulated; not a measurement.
{"formula": "Be5Te3Se2", "space_group": "I-4m2", "property": "point defect", "of": {"defect": "Be vacancy", "site": ["Be", "2a", 0, 0, 0]}, "method": {"name": "r²SCAN supercell at one k-point, searched from several starting structures in PBEsol, corrected for its size, and set against HSE06's band edges", "program": "VASP 6.6.1, with our DFT code for the band edges and the permittivity, and pydefect 0.10.1 for the correction", "known_error": "This sort of defect wasn't checked systematically, but donors' levels deeper than 0.1 eV were 0.4 eV from measured ones on average, and anion vacancies' 0.6 eV, and localised holes were up to 0.8 eV too deep; formation energies were 0.5 eV off for Schottky and Frenkel pairs, nearly all in halides, and a like calculation of neutral oxygen vacancies was 0.8 eV off."}, "notes": ["At a charge of 0 or above, the vacancy's holes can bond the anions around it in many ways. So further starting structures brought those anions together, or moved one towards the empty site. The most promising new structures, if any, were also relaxed in r²SCAN, and count where it finds them clearly lower. A still lower one isn't ruled out.", "The remaining notes are on the crystal's structure and ground state.", "The gap in r²SCAN is typically 20 to 30% too narrow, by our tests.", "With spin–orbit coupling a gap in r²SCAN is usually too narrow, so it needn't be nearer the real one than the gap without."], "caution": "Some of these results are doubtful; see the notes after them.", "values": {"host_band_gap_eV": 2.66, "stable_charges": [0, -1, -2], "further_charges_may_be_stable": true, "transition_levels": [{"charges": "0/-1", "above_valence_band_eV": null, "below_conduction_band_eV": null}, {"charges": "-1/-2", "above_valence_band_eV": 0.76, "below_conduction_band_eV": 1.9}], "formation_energy_with_fermi_level_at_valence_band_top_eV": {"0": null, "-1": 2.52, "-2": 3.28}, "formation_energy_with_fermi_level_in_mid_gap_eV": 0.62, "growth_for_these_energies": {"favours_the_defect": "most", "chemical_potentials_from_elements_at_0_K_eV": {"Be": -0.93}, "in_equilibrium_with": ["the phases into which the crystal would decompose, in its place", "elemental Te", "solid BeTe from the Materials Project"]}, "opposite_growth": {"chemical_potentials_from_elements_at_0_K_eV": {"Be": 0.0}, "in_equilibrium_with": ["the phases into which the crystal would decompose, in its place", "elemental Be"], "adds_to_formation_energy_eV": 0.93}, "unpaired_electrons": {"-1": 1, "-2": 0}}, "structure": {"cell": {"a": 3.871, "c": 27.197}, "sites": [["Be", "2a", 0, 0, 0], ["Be", "4e", 0, 0, 0.1968], ["Be", "4e", 0, 0, 0.4098], ["Te", "2c", 0, 0.5, 0.25], ["Te", "4f", 0, 0.5, 0.6437], ["Se", "4f", 0, 0.5, 0.0451]], "relaxed_in": "r²SCAN", "starting_structure": "a calculated one, made by putting other elements into a structure from the Materials Project or the Crystallography Open Database and relaxing it with the learned potential PET-OMat"}, "ground_state": {"method": "r²SCAN", "program": "our DFT code", "energy_above_hull_meV_per_atom": 34, "magnetic_order": "none"}, "notes_on_the_results": {"notes": ["Charges from +2 to −2 were calculated, in a supercell of 90 atoms whose images lie 11.6 Å apart. There, at one mean-value k-point, away from Γ, VASP relaxed 14 defect structures with PBEsol, and then, with r²SCAN, the best at each charge that the defect held. A relaxation stops, often at its first step in the second functional, once it is predicted to gain under 4 meV more in the first or 8 meV in the second, and that gain is counted. One that runs out of steps may have up to 50 meV left. The size correction (after Kumagai and Oba) uses a static permittivity of 8.0 to 8.2 by axis. Of three sites it is on the one that is lowest at a charge of −2, by 0.04 and 0.08 eV in PBEsol. Its other charges were started only there, and on another site its levels may differ.", "Aligned by the mean electrostatic potential, HSE06's valence-band top lies 0.30 eV below r²SCAN's, and its conduction-band bottom 0.03 eV above r²SCAN's, whose gap is 2.33 eV with the supercell's settings. These values leave out spin–orbit coupling, which narrows the ground state's gap by 0.27 eV. Unless it is said below, a deep level stays put while those edges move, so its depth changes by that edge's shift.", "The level (0/−1) isn't given: a further hole may well be held like the one before it, but this method can't show how deeply. At the level (−1/−2) the hole is localised on a single Se (one with 3 Be neighbours), though it is at the point of spreading. Its energy is taken from the orbital that it empties, in the distorted cell with that orbital filled, since r²SCAN would spread it out, and moves with the valence-band top from r²SCAN to HSE06. In our tests holes that spread this far over their neighbours came out 0.2 to 0.3 eV too deep in a cell of the usual size. It isn't known whether the defect can turn positive.", "At a charge of −2, its 4 nearest Se (at first 2.29 Å away) move about 0.05 Å outwards. At a charge of −1 the defect has the localised hole. 35% of its orbital is on one Se, with 12% in all on two Te nearby. The Se's 3 bonds to Be, of 2.18 to 2.22 Å, lengthen by 0.04 Å. The Se moves 0.20 Å relative to those neighbours.", "These energies put the crystal 34 meV per atom above its competing phases of other formulas, so it is taken as level with them, which narrows the chemical potentials' range or fixes them.", "The following capture's numbers are only for information, and aren't settled, since the carrier is loosely trapped, and in GaN such a one's emission came out 0.8 eV too low. At a charge of −1 the defect can capture an electron from the conduction-band bottom, which frees 1.90 eV. The atoms then move, by 2.0 amu^½ Å in mass-weighted distance, and give 0.24 eV to phonons, so the emission peaks at 1.66 eV. Of that relaxation, 0.06 eV is the correction for the cell's size, mostly for the ions' polarisation beyond it. The motion and its forces are only those within the cell. By the forces that set off that motion, the phonons' mean energy is 49 meV, and so the Huang–Rhys factor is 4.9. That makes the band 0.25 eV wide at half its height in the cold, and 0.29 eV at 300 K. The two states' parabolas cross 2.9 eV up, which is the classical barrier to capture without light. Any error in HSE06's gap passes into these energies.", "These numbers aren't settled, and are only for information. With the Fermi level at the valence-band top, the formation energy came out at 2.41 eV or less at a charge of 0. A bound isn't a run's energy, but that of the next charge with a weakly bound carrier added.", "With the Fermi level at the valence-band top, the formation energy is 3.90 eV at a charge of +2 and 4.52 eV at +1. By these runs those charges are never stable, and in a larger cell the defect may not keep them.", "With the Fermi level less than 1.02 eV below the conduction-band bottom its energy is below zero, so it would form until it had pushed the Fermi level back.", "HSE06 often makes so wide a gap too narrow, by a few tenths of an eV or, in the widest, by over 2 eV, so levels may lie further from one edge or both than is given, and one just inside the true gap may be missed. The edges' error also passes into the formation energies of charged states, and of those with a shallow or localised carrier."]}, "run_times": {"this_property": ["Our DFT code, r²SCAN single point (10 atoms, 49 k-points): 9 s on 4 vCPUs (AMD EPYC).", "Our DFT code, HSE06 single point with band energies (10 atoms, 49 k-points, bands at 3 k-points): 67 s on 16 vCPUs (AMD EPYC).", "Our DFT code, r²SCAN single point with band energies (10 atoms, 144 k-points, bands at 4 k-points): 11 s on 4 vCPUs (AMD EPYC).", "Our DFT code, r²SCAN DFPT Γ-point phonons, permittivity and Born charges with their ground state (10 atoms, 81 k-points, further k-points of its own for the field's response): 34 s on 16 vCPUs (AMD EPYC).", "pydefect, finite-size charge corrections, 13 runs: 2 to 4 s each on 4 vCPUs (AMD EPYC), summing to 35 s.", "Its runs, timed or not, include those on the perfect crystal, and any on an element, but not those behind its hull of competing phases."]}}